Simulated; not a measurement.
{"material": "amorphous Si₆₈Sr₂₀Al₁₂ oxide", "family": "silicate glasses and oxynitrides", "design": {"base": "Si", "second": "Al", "second_percent": 12, "third": "Sr", "third_percent": 20, "fourth": null, "fourth_percent": 0, "nitrogen": 0}, "nominal_atomic_percent": {"Al": 4.38, "O": 63.5, "Si": 24.82, "Sr": 7.3}, "method": "One cell of this glass, which learned potentials quenched from the melt and DFT then relaxed. One cell's values scatter about the glass's. Springs kept the hot anions from pairing. So fast a quench leaves more disorder than a real glass has, and the composition may really crystallise or unmix. VASP then calculated the cells in r²SCAN+rVV10 at one k-point, without spin. A cell counts as relaxed if no force is over 0.15 eV/Å. A learned potential proposes how the ions follow a strain or a field, and directions in which it slides are pinned. That can leave one cell's modulus a fifth too high. The moduli are Voigt's averages, an upper bound. Neighbours are counted within 1.32 times the cation's usual distance to its three nearest anions, and their means are over the cations. The mean bond length averages each kind of bond's median. The formation energy is from the elements' crystals and molecules, whose runs had their own cutoff and k-meshes, with no correction. The electrons' responses are plain r²SCAN's. The spectrum is of independent electrons on a finer mesh, with the empty bands raised by HSE06's shift. Tauc's line is fitted where α is 30,000 to 200,000 per cm, and no gap is given where it ends well below the cells' lowest transitions. The index is at 633 nm, from ε∞ in a finite field, with that spectrum's dispersion.", "check_against_measurements": {"summary": "Against measurements on dense films and bulk glasses of oxides and oxynitrides, this method's mean error, and its root-mean-square error in a change, were: density 1% low and 5% (45 cases); Young's modulus 18% low and 21% (29 cases); index 1% high and 3% (34 cases); dielectric constant κ 3% low and 37% (76 cases); Tauc gap 13% low and 23% (31 cases, and 1 with no value). Over amorphous materials of all sorts, they were 1% high and 2% for 50 bond lengths, and 1% high and 13% for 53 coordination numbers. No formation energy or thermal conductivity was compared.", "properties": {"density": {"bar": "met", "least_change_taken_as_resolved": "12%"}, "Young's modulus": {"bar": "missed, with an error in a change of 21% (23% among films), against a bar of 11% and 64% for predicting no change", "least_change_taken_as_resolved": "26%"}, "refractive index": {"bar": "missed, with an error in a change of 4.1% among films, against a bar of 3.5% and 19% for predicting no change", "least_change_taken_as_resolved": "7%"}, "dielectric constant κ": {"bar": "missed, with an error in a change of 37% (45% among films), against a bar of 15% and 90% for predicting no change", "least_change_taken_as_resolved": "57%"}, "Tauc gap": {"bar": "missed, with an error in a change of 23%, against a bar of 9% and 39% for predicting no change", "least_change_taken_as_resolved": "26%"}, "mean bond length": {"bar": "missed, with an error in a change of 2.7% among films, against a bar of 2% and 22% for predicting no change", "least_change_taken_as_resolved": "4%"}, "mean coordination number": {"bar": "missed, with an error in a change of 13% (15% among films), against a bar of 10% and 69% for predicting no change", "least_change_taken_as_resolved": "17%"}}}, "atoms_in_the_cell": {"Al": 4, "O": 64, "Si": 25, "Sr": 8}, "density_g_per_cm3": 2.994, "youngs_modulus_gpa": 69.338, "mean_coordination": 4.649, "mean_bond_length_angstrom": 1.987, "formation_energy_ev_per_atom": -3.112, "bulk_modulus_gpa": 44.406, "shear_modulus_gpa": 27.964, "failures": [], "structure_from_the_learned_potential": {"cubic_cell_side_angstrom": 11.216, "positions_angstrom": {"Al": [[3.467, 1.297, 9.886], [10.148, 4.738, 6.319], [10.824, 0.635, 4.433], [1.259, 9.336, 0.732]], "O": [[9.871, 7.925, 3.696], [6.855, 4.566, 3.53], [3.681, 2.964, 9.419], [3.459, 9.542, 2.829], [4.722, 3.06, 3.319], [4.267, 5.423, 4.04], [3.211, 10.176, 5.387], [5.708, 0.644, 3.907], [7.812, 3.509, 9.553], [8.211, 8.229, 6.73], [9.967, 10.328, 4.663], [3.901, 1.226, 0.378], [8.644, 4.286, 5.468], [7.506, 2.894, 0.873], [1.662, 4.819, 8.347], [10.17, 2.774, 1.072], [0.095, 5.131, 5.053], [0.917, 5.387, 10.846], [9.185, 1.266, 10.016], [0.693, 3.907, 2.796], [3.644, 1.663, 5.308], [10.838, 8.188, 6.095], [6.634, 9.329, 2.888], [6.551, 1.295, 9.125], [8.492, 0.561, 1.514], [5.597, 3.984, 5.753], [10.582, 3.395, 7.391], [3.098, 7.668, 4.562], [5.832, 7.465, 4.526], [4.33, 11.153, 9.204], [7.282, 8.077, 0.043], [3.239, 1.036, 2.866], [5.991, 10.374, 7.377], [9.481, 7.176, 1.06], [9.961, 1.709, 5.445], [1.329, 9.832, 8.164], [2.533, 8.091, 0.878], [7.253, 6.786, 2.318], [4.782, 7.398, 2.126], [2.49, 0.719, 7.296], [0.374, 6.407, 2.589], [5.227, 4.786, 8.452], [9.628, 6.085, 7.285], [7.798, 5.448, 0.05], [1.193, 0.545, 5.075], [1.689, 7.403, 9.096], [4.908, 9.373, 0.504], [11.13, 1.244, 2.858], [11.037, 0.842, 7.789], [3.389, 5.5, 10.282], [10.306, 8.286, 8.555], [1.882, 10.879, 1.049], [5.529, 4.134, 11.009], [1.604, 2.287, 1.099], [4.407, 6.614, 6.533], [8.562, 2.605, 3.218], [11.127, 8.976, 1.729], [1.063, 9.146, 4.136], [0.375, 9.337, 10.456], [5.247, 7.936, 9.45], [8.518, 1.785, 7.561], [1.695, 0.986, 9.643], [9.471, 4.998, 3.105], [6.677, 10.176, 10.038]], "Si": [[3.898, 8.628, 1.545], [4.392, 6.778, 4.965], [5.9, 11.055, 8.802], [8.356, 4.077, 3.898], [6.193, 7.819, 2.956], [4.428, 1.558, 3.863], [2.664, 9.173, 4.204], [2.609, 0.474, 5.709], [11.04, 5.12, 3.486], [5.425, 4.225, 4.21], [10.035, 1.912, 7.005], [1.85, 5.776, 9.593], [8.725, 2.124, 1.655], [1.259, 0.27, 8.264], [5.968, 8.769, 10.542], [7.923, 6.819, 0.866], [4.486, 4.351, 9.761], [9.648, 7.703, 7.133], [0.274, 2.523, 2.021], [2.648, 1.01, 1.363], [7.146, 3.998, 10.967], [8.053, 1.919, 9.115], [10.498, 7.612, 2.234], [0.596, 8.625, 9.041], [10.741, 8.92, 4.668]], "Sr": [[6.093, 0.167, 1.58], [9.255, 10.27, 10.998], [6.856, 5.746, 7.065], [7.253, 10.15, 5.294], [3.48, 3.998, 6.925], [0.106, 3.2, 9.836], [2.541, 5.512, 1.478], [3.888, 8.763, 7.749]]}}, "structure_relaxed_by_dft": {"cubic_cell_side_angstrom": 11.203, "positions_angstrom": {"Al": [[3.451, 1.289, 9.881], [10.137, 4.747, 6.328], [10.82, 0.636, 4.427], [1.257, 9.328, 0.736]], "O": [[9.856, 7.912, 3.693], [6.852, 4.565, 3.514], [3.658, 2.96, 9.429], [3.465, 9.525, 2.832], [4.72, 3.056, 3.306], [4.265, 5.414, 4.032], [3.214, 10.161, 5.395], [5.716, 0.64, 3.901], [7.78, 3.51, 9.533], [8.188, 8.24, 6.727], [9.957, 10.324, 4.661], [3.906, 1.217, 0.38], [8.639, 4.295, 5.464], [7.498, 2.891, 0.869], [1.666, 4.805, 8.325], [10.164, 2.772, 1.065], [0.096, 5.13, 5.058], [0.914, 5.373, 10.83], [9.143, 1.264, 9.999], [0.696, 3.897, 2.802], [3.66, 1.659, 5.31], [10.822, 8.185, 6.1], [6.618, 9.323, 2.886], [6.509, 1.309, 9.085], [8.486, 0.554, 1.51], [5.605, 3.968, 5.742], [10.547, 3.401, 7.404], [3.098, 7.657, 4.57], [5.829, 7.446, 4.523], [4.301, 11.126, 9.195], [7.293, 8.082, 0.042], [3.238, 1.033, 2.874], [5.963, 10.352, 7.361], [9.493, 7.146, 1.052], [9.977, 1.733, 5.43], [1.32, 9.823, 8.139], [2.528, 8.08, 0.876], [7.268, 6.787, 2.323], [4.785, 7.379, 2.119], [2.478, 0.744, 7.292], [0.391, 6.401, 2.594], [5.224, 4.763, 8.445], [9.607, 6.092, 7.29], [7.776, 5.449, 0.045], [1.205, 0.549, 5.06], [1.674, 7.393, 9.08], [4.908, 9.353, 0.497], [11.125, 1.235, 2.848], [11.012, 0.841, 7.778], [3.382, 5.506, 10.264], [10.277, 8.297, 8.557], [1.885, 10.865, 1.06], [5.509, 4.13, 11.012], [1.618, 2.294, 1.096], [4.414, 6.59, 6.537], [8.563, 2.606, 3.213], [11.113, 8.971, 1.729], [1.062, 9.13, 4.135], [0.385, 9.342, 10.443], [5.254, 7.909, 9.433], [8.491, 1.778, 7.534], [1.68, 0.982, 9.64], [9.466, 4.999, 3.096], [6.66, 10.172, 10.016]], "Si": [[3.897, 8.612, 1.542], [4.39, 6.762, 4.968], [5.872, 11.042, 8.784], [8.353, 4.078, 3.893], [6.191, 7.807, 2.955], [4.436, 1.556, 3.86], [2.663, 9.161, 4.206], [2.615, 0.477, 5.707], [11.034, 5.117, 3.488], [5.427, 4.218, 4.198], [10.015, 1.918, 6.994], [1.845, 5.77, 9.573], [8.719, 2.121, 1.649], [1.248, 0.273, 8.254], [5.969, 8.755, 10.525], [7.929, 6.815, 0.864], [4.473, 4.348, 9.758], [9.624, 7.71, 7.135], [0.282, 2.519, 2.016], [2.653, 1.009, 1.37], [7.127, 3.997, 10.956], [8.018, 1.923, 9.087], [10.495, 7.6, 2.234], [0.588, 8.623, 9.029], [10.725, 8.91, 4.668]], "Sr": [[6.091, 0.158, 1.578], [9.243, 10.257, 10.97], [6.848, 5.747, 7.066], [7.24, 10.16, 5.28], [3.497, 3.935, 6.93], [0.117, 3.198, 9.826], [2.549, 5.489, 1.471], [3.883, 8.73, 7.738]]}}, "run_times": ["melt and quench on the learned potential PET-MAD-S 1.6 (with VASP's single points, to correct its pressure), 6 runs (99 to 101 atoms): 5,498 to 10,997 s each on 4 vCPUs (AMD EPYC).", "r²SCAN+rVV10 relaxation in VASP, 6 runs (99 to 101 atoms): 387 to 1,613 s each on 16 vCPUs (AMD EPYC, Intel Xeon).", "r²SCAN response to a field in VASP, 4 runs (99 to 101 atoms): 792 to 1,695 s each on 16 vCPUs (AMD EPYC, Intel Xeon).", "r²SCAN+rVV10 force constants in VASP, 4 runs (99 to 101 atoms): 314 to 793 s each on 16 vCPUs (AMD EPYC, Intel Xeon).", "r²SCAN+rVV10 elastic constants in VASP, 6 runs (99 to 101 atoms): 449 to 1,079 s each on 16 vCPUs (AMD EPYC).", "HSE06 levels in VASP, 4 runs (99 to 101 atoms): 149 to 216 s each on 16 vCPUs (AMD EPYC).", "r²SCAN optical spectrum in VASP, 4 runs (99 to 101 atoms): 541 to 899 s each on 16 vCPUs (AMD EPYC).", "r²SCAN response to a field in VASP (again, by damped steps, as the Born charges had missed their sum rule) (101 atoms): 2,931 s on 16 vCPUs (AMD EPYC)."]}